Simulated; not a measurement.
{"material": "Mo₃Ge on InAlAs₂(110)", "family": "metallic compounds on III–V and II–VI semiconductors", "design": {"semiconductor": "InAlAs2", "face": "(110)", "contact": "Mo3Ge"}, "name": "Mo₃Ge on InAlAs₂(110)", "semiconductor": "InAlAs2", "semiconductor_face": "(110)", "contact": "Mo3Ge", "contact_structure": "A15", "contact_space_group": "Pm-3n", "spin": "none, so any magnetic order is left out", "terminating_element": null, "segregated_element": null, "method": "Periodic cells of alternating semiconductor and contact, each with two interfaces and its own orientation of the contact, which takes the strain. The learned potential PET-MAD chose each cell's endings and arrangement. Our DFT code then relaxed all but the semiconductor's middle in r²SCAN (PAW, 480 eV). A barrier joins r²SCAN's Fermi level to the bulk's HSE06 band edges through the electrostatic potential in that middle, with spin–orbit coupling in the valence edge. It and the interface energy are means of the cell's two interfaces. The interface energy is against the bulk semiconductor and the strained contact, whose strain energy is the learned potential's, at the chemical potentials given, which are in the middle of any range that is left free, and against the pure element for any added atoms. That with no reservoir has each cell at the potentials that favour it least, of those that the two crystals allow with the difference between the two mixed elements held as given. A relaxation has settled once its forces are under 0.12 eV/Å and the next step promises under 0.03 eV, or once they are under 0.35 eV/Å and two steps have gained under 0.03 eV.", "check_against_measurements": {"summary": "This method failed its comparison with measurements on such contacts. Against 47 published barriers of cleanly laid contacts on III–V crystals, nearly all pure metals and two on an antimony-covered face, it was 0.30 eV off (root mean square), and 0.19 eV too low on average. The difference between two contacts on one crystal was 0.22 eV off, which is worse than the 0.17 eV of predicting none, though the difference between two semiconductors under one metal did beat that. These compounds, the ordered alloys and interface energies are unchecked. So these values are this method's, and aren't known to be a real contact's.", "properties": {}}, "notes": ["arsenic's chemical potential is against its layers as r²SCAN relaxed them, which lie much further apart than in grey arsenic", "every interface is clean and at 0 K; the search lets the outer 3 to 4 Å of each crystal mix, which for a reactive metal can take up most or all of the contact, as that may be only 11 Å thick", "the search is short and can miss the lowest arrangement, and the barriers have no image lowering or band bending", "the k-mesh is shifted to leave out the zone's centre, so states at a band's very edge aren't sampled; a negative barrier means that the Fermi level lies in the band, and its size is rough", "VASP supplied the band edges' small steps from the k-mesh to the true extrema, and the spin–orbit shift", "the two mixed elements' chemical potentials differ as the energies of formation of InAs and AlAs do, or as nearly as the contact allows", "InAlAs₂ is an ordered crystal, which stands for the alloy with equal parts"], "caution": "Some of these results are doubtful; see the notes after them.", "electron_barrier_eV": 0.53, "hole_barrier_eV": 0.83, "hse06_band_gap_eV": 1.36, "interface_energy_J_per_m2": 1.55, "interface_energy_with_no_reservoir_J_per_m2": 1.73, "values_are": "means over the cells", "cells_without_a_result": 0, "barrier_standard_error_eV": 0.1, "barrier_standard_error_is": "from the 0.14 eV by which such a contact's cells usually scatter", "chemical_potentials_against_the_elements_eV": {"In": -0.37, "Al": -0.85, "As": -0.37, "Mo": -0.11, "Ge": -0.32}, "cells": [{"contact_face": "(110)", "contact_strains_percent": [-2.3, -2.8], "area_angstrom2": 98.1, "formula": "Al24As52Ge30In28Mo72", "electron_barrier_eV": 0.58, "hole_barrier_eV": 0.78, "interface_energy_J_per_m2": 1.45, "k_mesh": [4, 2, 1], "largest_force_eV_per_angstrom": 0.118, "relaxation_settled": true, "thickest_mixed_layer_angstrom": 0.0, "contact_atoms": 102, "contact_atoms_over_3.6_angstrom_from_the_semiconductors": 82, "structure_from_the_learned_potential": {"lattice_angstrom": [[8.311, 0.0, 0.0], [0.0, 11.803, 0.0], [-0.04, -0.02, 43.407]], "species": ["Mo", "Mo", "Mo", "Mo", "Mo", "Mo", "Mo", "Mo", "Mo", "Mo", "Mo", "Mo", "Mo", "Mo", "Mo", "Mo", "Mo", "Mo", "Ge", "Ge", "Ge", "Ge", "Ge", "Ge", "As", "As", "In", "In", "As", "As", "In", "In", "Al", "As", "Al", "Al", "As", "Al", "As", "As", "As", "As", "As", "As", "In", "In", "In", "In", "Al", "Al", "Al", "Al", "As", "As", "As", "As", "As", "As", "As", "As", "In", "In", "In", "In", "Al", "As", "Al", "As", "Al", "As", "Al", "As", "As", "As", "As", "As", "In", "In", "In", "In", "Al", "As", "Al", "As", "Al", "As", "Al", "As", "As", "As", "As", "As", "In", "In", "In", "In", "Al", "As", "Al", "As", "Al", "As", "Al", "As", "As", "As", "As", "As", "In", "In", "In", "In", "Al", "Al", "Al", "As", "As", "Al", "As", "As", "As", "In", "In", "As", "In", "As", "As", "In", "Ge", "Ge", "Ge", "Ge", "Ge", "Ge", "Mo", "Mo", "Mo", "Mo", "Mo", "Mo", "Mo", "Mo", "Mo", "Mo", "Mo", "Mo", "Mo", "Mo", "Mo", "Mo", "Mo", "Mo", "Ge", "Ge", "Ge", "Ge", "Ge", "Ge", "Mo", "Mo", "Mo", "Mo", "Mo", "Mo", "Mo", "Mo", "Mo", "Mo", "Mo", "Mo", "Mo", "Mo", "Mo", "Mo", "Mo", "Mo", "Ge", "Ge", "Ge", "Ge", "Ge", "Ge", "Mo", "Mo", "Mo", "Mo", "Mo", "Mo", "Mo", "Mo", "Mo", "Mo", "Mo", "Mo", "Mo", "Mo", "Mo", "Mo", "Mo", "Mo", "Ge", "Ge", "Ge", "Ge", "Ge", "Ge"], "cartesian_positions_angstrom": [[0.456, 8.512, -18.312], [0.535, 5.588, -18.316], [3.245, 4.542, -18.288], [6.099, 9.569, -18.26], [3.328, 1.652, -18.23], [6.012, 0.611, -18.196], [4.646, 7.028, -17.5], [3.285, 9.007, -17.49], [7.448, 3.113, -17.483], [6.043, 5.068, -17.49], [0.5, 1.144, -17.426], [1.891, 10.976, -17.417], [7.374, 7.446, -16.578], [1.963, 6.548, -16.577], [1.8, 3.591, -16.535], [4.778, 2.717, -16.512], [7.642, 10.62, -16.311], [4.481, 11.345, -16.292], [5.384, 8.936, -15.85], [1.212, 8.888, -15.809], [2.591, 1.198, -15.723], [8.075, 5.118, -15.723], [3.981, 5.146, -15.713], [6.693, 1.129, -15.69], [4.155, 10.734, -13.591], [8.208, 10.656, -13.572], [6.281, 2.731, -13.55], [2.175, 2.754, -13.514], [0.052, 4.314, -13.381], [4.242, 4.388, -13.344], [2.072, 9.149, -13.318], [6.166, 9.051, -13.294], [0.064, 5.879, -11.467], [2.134, 7.244, -11.51], [4.213, 5.897, -11.4], [8.233, 11.832, -11.426], [6.29, 7.212, -11.467], [4.135, 11.834, -11.399], [2.036, 1.307, -11.373], [6.189, 1.357, -11.352], [0.007, 10.435, -9.375], [4.16, 10.416, -9.369], [0.012, 4.591, -9.351], [4.148, 4.576, -9.322], [2.078, 8.825, -9.369], [6.251, 8.829, -9.353], [2.07, 2.97, -9.336], [6.238, 3.0, -9.318], [4.162, 11.785, -7.283], [0.005, 11.788, -7.281], [0.001, 5.909, -7.255], [4.15, 5.912, -7.246], [2.084, 1.338, -7.282], [6.24, 1.343, -7.281], [2.074, 7.251, -7.276], [6.233, 7.243, -7.273], [8.311, 10.455, -5.194], [8.311, 4.554, -5.194], [4.156, 10.455, -5.194], [4.156, 4.554, -5.194], [6.233, 8.852, -5.194], [6.233, 2.951, -5.194], [2.078, 8.852, -5.194], [2.078, 2.951, -5.194], [8.311, 0.0, -3.117], [6.233, 7.249, -3.117], [8.311, 5.901, -3.117], [6.233, 1.348, -3.117], [4.156, 0.0, -3.117], [2.078, 7.249, -3.117], [4.156, 5.901, -3.117], [2.078, 1.348, -3.117], [8.311, 10.455, -1.039], [8.311, 4.554, -1.039], [4.156, 10.455, -1.039], [4.156, 4.554, -1.039], [6.233, 8.852, -1.039], [6.233, 2.951, -1.039], [2.078, 8.852, -1.039], [2.078, 2.951, -1.039], [8.311, 0.0, 1.039], [6.233, 7.249, 1.039], [8.311, 5.901, 1.039], [6.233, 1.348, 1.039], [4.156, 0.0, 1.039], [2.078, 7.249, 1.039], [4.156, 5.901, 1.039], [2.078, 1.348, 1.039], [8.311, 10.455, 3.117], [8.311, 4.554, 3.117], [4.156, 10.455, 3.117], [4.156, 4.554, 3.117], [6.233, 8.852, 3.117], [6.233, 2.951, 3.117], [2.078, 8.852, 3.117], [2.078, 2.951, 3.117], [8.311, 0.0, 5.194], [6.233, 7.249, 5.194], [8.311, 5.901, 5.194], [6.233, 1.348, 5.194], [4.156, 0.0, 5.194], [2.078, 7.249, 5.194], [4.156, 5.901, 5.194], [2.078, 1.348, 5.194], [8.295, 4.563, 7.262], [-0.006, 10.423, 7.279], [4.155, 10.441, 7.288], [4.156, 4.582, 7.287], [2.072, 2.986, 7.247], [6.213, 2.963, 7.264], [2.086, 8.839, 7.27], [6.225, 8.829, 7.281], [8.271, 11.825, 9.315], [0.047, 5.897, 9.329], [4.061, 11.822, 9.345], [2.016, 1.346, 9.281], [6.175, 1.301, 9.3], [4.207, 5.88, 9.394], [2.123, 7.215, 9.383], [6.277, 7.243, 9.423], [0.08, 4.38, 11.263], [6.205, 9.145, 11.231], [1.981, 9.046, 11.216], [4.203, 4.306, 11.306], [6.329, 2.749, 11.438], [4.028, 10.645, 11.494], [8.282, 10.73, 11.513], [2.117, 2.725, 11.476], [8.106, 5.137, 13.631], [3.876, 5.101, 13.643], [2.498, 1.108, 13.612], [6.708, 1.176, 13.64], [5.324, 8.868, 13.724], [1.185, 8.916, 13.764], [0.288, 11.328, 14.21], [3.451, 10.603, 14.228], [0.586, 2.706, 14.427], [5.916, 3.57, 14.446], [6.083, 6.532, 14.49], [3.172, 7.426, 14.497], [6.006, 10.956, 15.336], [4.617, 1.126, 15.347], [1.851, 5.053, 15.411], [3.254, 3.095, 15.401], [0.452, 7.01, 15.423], [7.398, 8.988, 15.406], [1.815, 0.596, 16.114], [7.444, 1.638, 16.146], [1.903, 9.553, 16.173], [7.361, 4.526, 16.199], [4.651, 5.571, 16.229], [4.571, 8.495, 16.227], [3.918, 10.968, 17.082], [6.689, 7.024, 17.131], [1.154, 3.073, 17.112], [8.109, 10.985, 17.071], [2.541, 7.043, 17.13], [5.33, 3.08, 17.115], [6.018, 9.505, 17.98], [0.471, 5.548, 17.995], [3.226, 1.602, 17.951], [6.006, 0.622, 17.958], [0.472, 8.526, 17.972], [3.228, 4.554, 17.998], [4.62, 7.032, 18.888], [7.389, 3.088, 18.878], [1.853, 10.968, 18.88], [3.239, 9.003, 18.886], [6.004, 5.057, 18.886], [0.465, 1.123, 18.874], [7.392, 10.472, 19.769], [1.847, 6.536, 19.773], [4.608, 2.584, 19.761], [4.629, 11.461, 19.764], [7.399, 7.53, 19.767], [1.85, 3.575, 19.777], [1.163, 9.0, 20.661], [3.928, 5.057, 20.663], [6.7, 1.125, 20.66], [5.318, 9.0, 20.664], [8.084, 5.057, 20.662], [2.544, 1.124, 20.664], [3.244, 7.527, 21.557], [6.006, 3.573, 21.546], [0.473, 11.458, 21.56], [3.237, 10.472, 21.554], [6.004, 6.536, 21.551], [0.454, 2.584, 21.562], [1.848, 5.057, 22.437], [4.621, 1.122, 22.449], [7.394, 9.002, 22.438], [0.464, 7.03, 22.437], [3.232, 3.085, 22.445], [6.009, 10.966, 22.442], [4.628, 8.523, 23.352], [7.382, 4.551, 23.325], [1.85, 0.62, 23.364], [1.861, 9.503, 23.341], [4.626, 5.547, 23.327], [7.38, 1.6, 23.371], [6.694, 7.041, 24.198], [1.172, 3.077, 24.208], [3.953, 10.983, 24.251], [2.535, 7.022, 24.195], [5.31, 3.07, 24.213], [8.075, 10.967, 24.243]]}, "structure_relaxed_in_r2scan": {"lattice_angstrom": [[8.311, 0.0, 0.0], [0.0, 11.803, 0.0], [-0.094, 0.015, 43.521]], "species": ["Mo", "Mo", "Mo", "Mo", "Mo", "Mo", "Mo", "Mo", "Mo", "Mo", "Mo", "Mo", "Mo", "Mo", "Mo", "Mo", "Mo", "Mo", "Ge", "Ge", "Ge", "Ge", "Ge", "Ge", "As", "As", "In", "In", "As", "As", "In", "In", "Al", "As", "Al", "Al", "As", "Al", "As", "As", "As", "As", "As", "As", "In", "In", "In", "In", "Al", "Al", "Al", "Al", "As", "As", "As", "As", "As", "As", "As", "As", "In", "In", "In", "In", "Al", "As", "Al", "As", "Al", "As", "Al", "As", "As", "As", "As", "As", "In", "In", "In", "In", "Al", "As", "Al", "As", "Al", "As", "Al", "As", "As", "As", "As", "As", "In", "In", "In", "In", "Al", "As", "Al", "As", "Al", "As", "Al", "As", "As", "As", "As", "As", "In", "In", "In", "In", "Al", "Al", "Al", "As", "As", "Al", "As", "As", "As", "In", "In", "As", "In", "As", "As", "In", "Ge", "Ge", "Ge", "Ge", "Ge", "Ge", "Mo", "Mo", "Mo", "Mo", "Mo", "Mo", "Mo", "Mo", "Mo", "Mo", "Mo", "Mo", "Mo", "Mo", "Mo", "Mo", "Mo", "Mo", "Ge", "Ge", "Ge", "Ge", "Ge", "Ge", "Mo", "Mo", "Mo", "Mo", "Mo", "Mo", "Mo", "Mo", "Mo", "Mo", "Mo", "Mo", "Mo", "Mo", "Mo", "Mo", "Mo", "Mo", "Ge", "Ge", "Ge", "Ge", "Ge", "Ge", "Mo", "Mo", "Mo", "Mo", "Mo", "Mo", "Mo", "Mo", "Mo", "Mo", "Mo", "Mo", "Mo", "Mo", "Mo", "Mo", "Mo", "Mo", "Ge", "Ge", "Ge", "Ge", "Ge", "Ge"], "cartesian_positions_angstrom": [[0.539, 8.481, -18.353], [0.628, 5.558, -18.36], [3.331, 4.493, -18.352], [6.202, 9.54, -18.301], [3.419, 1.59, -18.294], [6.067, 0.54, -18.256], [4.741, 6.98, -17.552], [3.393, 8.994, -17.533], [7.526, 3.087, -17.533], [6.131, 5.029, -17.487], [0.55, 1.088, -17.482], [1.973, 10.947, -17.488], [7.456, 7.394, -16.618], [2.038, 6.519, -16.631], [1.891, 3.546, -16.603], [4.853, 2.7, -16.583], [7.711, 10.588, -16.376], [4.524, 11.279, -16.349], [5.476, 8.899, -15.886], [1.285, 8.879, -15.877], [2.66, 1.166, -15.776], [8.228, 5.083, -15.702], [4.035, 5.073, -15.738], [6.756, 1.107, -15.773], [4.247, 10.644, -13.624], [8.258, 10.639, -13.607], [6.064, 2.735, -13.64], [2.045, 2.859, -13.589], [-0.146, 4.31, -13.353], [4.119, 4.481, -13.316], [2.118, 9.131, -13.348], [6.295, 8.965, -13.319], [-0.018, 5.867, -11.433], [2.049, 7.264, -11.498], [4.129, 5.932, -11.349], [8.219, 11.848, -11.468], [6.23, 7.218, -11.407], [4.117, 11.807, -11.443], [2.029, 1.325, -11.458], [6.153, 1.362, -11.407], [-0.026, 10.477, -9.385], [4.113, 10.435, -9.372], [-0.006, 4.562, -9.335], [4.113, 4.562, -9.306], [2.029, 8.846, -9.376], [6.22, 8.873, -9.352], [2.051, 2.938, -9.382], [6.207, 2.991, -9.362], [4.14, 11.794, -7.288], [-0.017, 11.803, -7.283], [-0.015, 5.907, -7.263], [4.132, 5.916, -7.251], [2.064, 1.351, -7.284], [6.216, 1.359, -7.29], [2.054, 7.265, -7.279], [6.217, 7.259, -7.278], [8.311, 10.455, -5.194], [8.311, 4.554, -5.194], [4.156, 10.455, -5.194], [4.156, 4.554, -5.194], [6.233, 8.852, -5.194], [6.233, 2.951, -5.194], [2.078, 8.852, -5.194], [2.078, 2.951, -5.194], [8.311, 0.0, -3.117], [6.233, 7.249, -3.117], [8.311, 5.901, -3.117], [6.233, 1.348, -3.117], [4.156, 0.0, -3.117], [2.078, 7.249, -3.117], [4.156, 5.901, -3.117], [2.078, 1.348, -3.117], [8.311, 10.455, -1.039], [8.311, 4.554, -1.039], [4.156, 10.455, -1.039], [4.156, 4.554, -1.039], [6.233, 8.852, -1.039], [6.233, 2.951, -1.039], [2.078, 8.852, -1.039], [2.078, 2.951, -1.039], [8.311, 0.0, 1.039], [6.233, 7.249, 1.039], [8.311, 5.901, 1.039], [6.233, 1.348, 1.039], [4.156, 0.0, 1.039], [2.078, 7.249, 1.039], [4.156, 5.901, 1.039], [2.078, 1.348, 1.039], [8.311, 10.455, 3.117], [8.311, 4.554, 3.117], [4.156, 10.455, 3.117], [4.156, 4.554, 3.117], [6.233, 8.852, 3.117], [6.233, 2.951, 3.117], [2.078, 8.852, 3.117], [2.078, 2.951, 3.117], [8.311, 0.0, 5.194], [6.233, 7.249, 5.194], [8.311, 5.901, 5.194], [6.233, 1.348, 5.194], [4.156, 0.0, 5.194], [2.078, 7.249, 5.194], [4.156, 5.901, 5.194], [2.078, 1.348, 5.194], [8.267, 4.546, 7.236], [-0.047, 10.432, 7.276], [4.127, 10.471, 7.293], [4.145, 4.552, 7.257], [2.05, 2.975, 7.268], [6.2, 2.928, 7.293], [2.059, 8.868, 7.261], [6.182, 8.838, 7.282], [8.249, 11.797, 9.348], [-0.041, 5.931, 9.268], [4.041, 11.839, 9.375], [1.975, 1.35, 9.311], [6.161, 1.317, 9.368], [4.121, 5.866, 9.347], [2.058, 7.218, 9.322], [6.187, 7.263, 9.411], [-0.074, 4.477, 11.23], [6.231, 9.127, 11.263], [2.104, 8.96, 11.239], [3.97, 4.307, 11.264], [6.162, 2.856, 11.492], [4.06, 10.643, 11.52], [8.36, 10.639, 11.531], [1.871, 2.729, 11.537], [8.106, 5.087, 13.64], [3.986, 5.095, 13.607], [2.518, 1.115, 13.672], [6.731, 1.17, 13.678], [5.355, 8.888, 13.778], [1.236, 8.91, 13.79], [0.288, 11.288, 14.249], [3.472, 10.597, 14.28], [0.61, 2.71, 14.48], [5.962, 3.556, 14.503], [6.108, 6.531, 14.53], [3.215, 7.407, 14.516], [6.042, 10.958, 15.39], [4.62, 1.101, 15.381], [1.889, 5.04, 15.387], [3.282, 3.098, 15.432], [0.498, 6.991, 15.452], [7.462, 9.006, 15.432], [1.825, 0.554, 16.154], [7.487, 1.603, 16.192], [1.958, 9.551, 16.203], [7.398, 4.506, 16.25], [4.695, 5.569, 16.259], [4.606, 8.492, 16.254], [3.944, 10.958, 17.139], [6.728, 7.026, 17.153], [1.191, 3.047, 17.139], [8.152, 10.963, 17.139], [2.582, 7.039, 17.146], [5.363, 3.057, 17.137], [6.053, 9.493, 18.048], [0.513, 5.532, 18.048], [3.251, 1.595, 18.024], [6.044, 0.615, 18.03], [0.521, 8.509, 18.04], [3.262, 4.559, 18.052], [4.656, 7.015, 18.926], [7.423, 3.083, 18.924], [1.886, 10.955, 18.95], [3.273, 8.986, 18.94], [6.042, 5.049, 18.916], [0.501, 1.122, 18.936], [7.426, 10.46, 19.805], [1.884, 6.528, 19.807], [4.649, 2.582, 19.792], [4.66, 11.45, 19.796], [7.433, 7.514, 19.8], [1.886, 3.572, 19.806], [1.193, 8.982, 20.715], [3.962, 5.048, 20.71], [6.734, 1.122, 20.702], [5.348, 8.982, 20.703], [8.118, 5.048, 20.708], [2.579, 1.122, 20.716], [3.276, 7.515, 21.619], [6.04, 3.573, 21.612], [0.503, 11.451, 21.622], [3.269, 10.461, 21.614], [6.038, 6.528, 21.611], [0.492, 2.583, 21.626], [1.884, 5.05, 22.503], [4.654, 1.123, 22.481], [7.427, 8.987, 22.479], [0.499, 7.016, 22.493], [3.266, 3.084, 22.494], [6.039, 10.956, 22.468], [4.674, 8.511, 23.379], [7.415, 4.561, 23.367], [1.884, 0.616, 23.389], [1.894, 9.495, 23.371], [4.666, 5.533, 23.371], [7.404, 1.596, 23.395], [6.733, 7.042, 24.274], [1.203, 3.059, 24.281], [3.99, 10.964, 24.279], [2.569, 7.029, 24.266], [5.342, 3.048, 24.279], [8.095, 10.96, 24.281]]}}, {"contact_face": "(110)", "contact_strains_percent": [3.6, 3.1], "area_angstrom2": 73.6, "formula": "Al18As39Ge16In18Mo40", "electron_barrier_eV": 0.49, "hole_barrier_eV": 0.87, "interface_energy_J_per_m2": 1.64, "k_mesh": [4, 4, 1], "largest_force_eV_per_angstrom": 0.057, "relaxation_settled": true, "thickest_mixed_layer_angstrom": 0.0, "contact_atoms": 56, "contact_atoms_over_3.6_angstrom_from_the_semiconductors": 37, "structure_from_the_learned_potential": {"lattice_angstrom": [[4.156, 5.901, 0.0], [-8.311, 5.901, 0.0], [-2.054, 3.691, 38.271]], "species": ["Mo", "Mo", "Mo", "Mo", "Mo", "Mo", "Mo", "Mo", "Mo", "Mo", "Mo", "Mo", "Ge", "Ge", "Ge", "Ge", "As", "In", "In", "In", "As", "As", "As", "Al", "As", "Al", "Al", "As", "As", "As", "In", "As", "In", "In", "Al", "Al", "Al", "As", "As", "As", "As", "As", "As", "In", "In", "In", "Al", "As", "Al", "As", "Al", "As", "As", "As", "As", "In", "In", "In", "Al", "As", "Al", "As", "Al", "As", "As", "As", "As", "In", "In", "In", "Al", "As", "Al", "As", "Al", "As", "As", "As", "As", "In", "In", "In", "Al", "Al", "Al", "As", "As", "As", "As", "As", "As", "Mo", "Mo", "Mo", "Mo", "Ge", "Ge", "Ge", "Ge", "Mo", "Mo", "Mo", "Mo", "Mo", "Mo", "Mo", "Mo", "Mo", "Mo", "Mo", "Mo", "Ge", "Ge", "Ge", "Ge", "Mo", "Mo", "Mo", "Mo", "Mo", "Mo", "Mo", "Mo", "Mo", "Mo", "Mo", "Mo", "Ge", "Ge", "Ge", "Ge"], "cartesian_positions_angstrom": [[-0.775, 9.401, -17.927], [0.379, 6.549, -17.929], [-3.802, 9.548, -17.853], [3.382, 6.442, -17.848], [-4.374, 6.505, -17.177], [-0.218, 3.612, -17.154], [-2.267, 5.059, -17.148], [-6.47, 7.981, -17.039], [-2.758, 2.238, -16.247], [-1.83, 7.826, -16.237], [-6.894, 5.194, -16.185], [2.369, 4.93, -16.099], [-4.34, 4.42, -15.532], [-4.222, 8.593, -15.507], [-0.356, 1.438, -15.469], [-0.234, 5.883, -15.436], [-4.216, 11.088, -14.074], [-6.519, 8.549, -14.006], [-1.805, 8.151, -13.566], [-2.037, 2.905, -13.547], [0.044, 4.592, -13.34], [-4.273, 4.259, -13.095], [-6.233, 7.31, -11.613], [-4.146, 11.844, -11.564], [2.114, 7.257, -11.414], [-4.227, 5.896, -11.316], [0.068, 5.896, -11.272], [-2.099, 7.104, -11.252], [-4.144, 10.475, -9.47], [-4.174, 4.534, -9.281], [-6.212, 8.848, -9.434], [0.028, 4.522, -9.266], [-2.066, 2.96, -9.333], [-2.096, 8.869, -9.309], [-4.15, 11.792, -7.31], [-4.166, 5.91, -7.238], [0.01, 5.915, -7.235], [-6.232, 7.262, -7.322], [2.089, 7.243, -7.272], [-2.084, 7.24, -7.26], [-4.156, 4.554, -5.194], [-4.156, 10.455, -5.194], [0.0, 4.554, -5.194], [-2.078, 8.852, -5.194], [2.078, 2.951, -5.194], [-2.078, 2.951, -5.194], [-4.156, 5.901, -3.117], [-2.078, 7.249, -3.117], [4.156, 5.901, -3.117], [-6.233, 7.249, -3.117], [0.0, 5.901, -3.117], [2.078, 7.249, -3.117], [-4.156, 4.554, -1.039], [-4.156, 10.455, -1.039], [0.0, 4.554, -1.039], [-2.078, 8.852, -1.039], [2.078, 2.951, -1.039], [-2.078, 2.951, -1.039], [-4.156, 5.901, 1.039], [-2.078, 7.249, 1.039], [4.156, 5.901, 1.039], [-6.233, 7.249, 1.039], [0.0, 5.901, 1.039], [2.078, 7.249, 1.039], [-4.156, 4.554, 3.117], [-4.156, 10.455, 3.117], [0.0, 4.554, 3.117], [-2.078, 8.852, 3.117], [-6.233, 8.852, 3.117], [-2.078, 2.951, 3.117], [-4.156, 5.901, 5.194], [-2.078, 7.249, 5.194], [4.156, 5.901, 5.194], [-6.233, 7.249, 5.194], [0.0, 5.901, 5.194], [2.078, 7.249, 5.194], [-4.144, 10.44, 7.189], [-0.016, 4.529, 7.229], [-4.152, 4.512, 7.265], [-2.068, 8.825, 7.3], [-6.223, 8.822, 7.335], [-2.097, 2.883, 7.381], [-4.119, 11.982, 9.098], [0.053, 6.012, 9.205], [-4.219, 5.883, 9.288], [-2.149, 7.23, 9.544], [-6.184, 7.349, 9.554], [2.115, 7.294, 9.677], [0.203, 3.803, 10.496], [-4.023, 10.072, 10.585], [-4.275, 4.404, 11.354], [-5.908, 8.907, 11.769], [-1.36, 5.883, 11.788], [1.249, 5.752, 11.832], [-2.684, 8.376, 11.848], [-4.48, 6.679, 12.674], [-0.102, 7.929, 12.752], [-4.358, 11.084, 12.791], [-0.309, 3.474, 12.847], [-2.755, 4.38, 13.479], [-1.73, 10.144, 13.457], [-6.94, 7.336, 13.54], [2.372, 7.225, 13.577], [1.887, 4.321, 14.381], [-2.277, 7.232, 14.379], [-4.314, 8.792, 14.379], [-0.2, 5.734, 14.428], [-3.784, 11.7, 15.265], [0.338, 8.748, 15.217], [-4.859, 5.787, 15.188], [-0.726, 2.801, 15.313], [-6.406, 8.005, 16.07], [-2.277, 5.027, 16.106], [-2.239, 9.477, 16.07], [1.889, 6.517, 16.105], [-4.863, 10.201, 16.934], [-0.711, 7.255, 16.946], [-3.823, 7.258, 16.917], [0.35, 4.315, 16.965], [-6.415, 5.785, 17.788], [-2.27, 2.833, 17.82], [-4.343, 4.312, 17.8], [-0.186, 1.355, 17.801], [-5.9, 8.734, 18.651], [-1.731, 5.794, 18.691], [-2.77, 8.714, 18.652], [1.364, 5.789, 18.679], [-4.331, 10.949, 19.469], [-0.154, 7.99, 19.534], [-4.337, 6.522, 19.487], [-0.204, 3.577, 19.503]]}, "structure_relaxed_in_r2scan": {"lattice_angstrom": [[4.156, 5.901, 0.0], [-8.311, 5.901, 0.0], [-2.094, 3.74, 38.268]], "species": ["Mo", "Mo", "Mo", "Mo", "Mo", "Mo", "Mo", "Mo", "Mo", "Mo", "Mo", "Mo", "Ge", "Ge", "Ge", "Ge", "As", "In", "In", "In", "As", "As", "As", "Al", "As", "Al", "Al", "As", "As", "As", "In", "As", "In", "In", "Al", "Al", "Al", "As", "As", "As", "As", "As", "As", "In", "In", "In", "Al", "As", "Al", "As", "Al", "As", "As", "As", "As", "In", "In", "In", "Al", "As", "Al", "As", "Al", "As", "As", "As", "As", "In", "In", "In", "Al", "As", "Al", "As", "Al", "As", "As", "As", "As", "In", "In", "In", "Al", "Al", "Al", "As", "As", "As", "As", "As", "As", "Mo", "Mo", "Mo", "Mo", "Ge", "Ge", "Ge", "Ge", "Mo", "Mo", "Mo", "Mo", "Mo", "Mo", "Mo", "Mo", "Mo", "Mo", "Mo", "Mo", "Ge", "Ge", "Ge", "Ge", "Mo", "Mo", "Mo", "Mo", "Mo", "Mo", "Mo", "Mo", "Mo", "Mo", "Mo", "Mo", "Ge", "Ge", "Ge", "Ge"], "cartesian_positions_angstrom": [[-0.735, 9.352, -17.874], [0.423, 6.493, -17.921], [-3.771, 9.488, -17.86], [3.454, 6.405, -17.854], [-4.333, 6.452, -17.208], [-0.151, 3.586, -17.185], [-2.224, 5.023, -17.177], [-6.448, 7.933, -17.081], [-2.665, 2.207, -16.26], [-1.872, 7.736, -16.238], [-6.852, 5.162, -16.199], [2.432, 4.898, -16.142], [-4.247, 4.423, -15.528], [-4.246, 8.516, -15.504], [-0.294, 1.426, -15.446], [-0.199, 5.87, -15.436], [-4.209, 11.106, -14.051], [-6.52, 8.64, -14.0], [-1.876, 8.245, -13.581], [-2.124, 2.853, -13.558], [-0.04, 4.564, -13.328], [-4.305, 4.286, -13.084], [-6.249, 7.368, -11.618], [-4.143, 11.886, -11.545], [2.081, 7.244, -11.405], [-4.265, 5.936, -11.323], [0.022, 5.898, -11.28], [-2.133, 7.139, -11.278], [-4.148, 10.493, -9.451], [-4.184, 4.552, -9.291], [-6.222, 8.876, -9.437], [0.003, 4.533, -9.262], [-2.089, 2.966, -9.355], [-2.103, 8.876, -9.323], [-4.154, 11.806, -7.308], [-4.169, 5.914, -7.244], [0.001, 5.921, -7.236], [-6.232, 7.28, -7.326], [2.079, 7.259, -7.276], [-2.089, 7.254, -7.262], [-4.156, 4.554, -5.194], [-4.156, 10.455, -5.194], [0.0, 4.554, -5.194], [-2.078, 8.852, -5.194], [2.078, 2.951, -5.194], [-2.078, 2.951, -5.194], [-4.156, 5.901, -3.117], [-2.078, 7.249, -3.117], [4.156, 5.901, -3.117], [-6.233, 7.249, -3.117], [0.0, 5.901, -3.117], [2.078, 7.249, -3.117], [-4.156, 4.554, -1.039], [-4.156, 10.455, -1.039], [0.0, 4.554, -1.039], [-2.078, 8.852, -1.039], [2.078, 2.951, -1.039], [-2.078, 2.951, -1.039], [-4.156, 5.901, 1.039], [-2.078, 7.249, 1.039], [4.156, 5.901, 1.039], [-6.233, 7.249, 1.039], [0.0, 5.901, 1.039], [2.078, 7.249, 1.039], [-4.156, 4.554, 3.117], [-4.156, 10.455, 3.117], [0.0, 4.554, 3.117], [-2.078, 8.852, 3.117], [-6.233, 8.852, 3.117], [-2.078, 2.951, 3.117], [-4.156, 5.901, 5.194], [-2.078, 7.249, 5.194], [4.156, 5.901, 5.194], [-6.233, 7.249, 5.194], [0.0, 5.901, 5.194], [2.078, 7.249, 5.194], [-4.145, 10.432, 7.181], [-0.018, 4.545, 7.236], [-4.124, 4.514, 7.26], [-2.053, 8.844, 7.289], [-6.233, 8.822, 7.347], [-2.074, 2.86, 7.407], [-4.14, 11.965, 9.11], [0.068, 5.998, 9.258], [-4.192, 5.92, 9.272], [-2.134, 7.285, 9.524], [-6.198, 7.324, 9.54], [2.12, 7.3, 9.691], [0.171, 3.756, 10.448], [-4.106, 10.022, 10.55], [-4.207, 4.428, 11.326], [-5.932, 8.831, 11.782], [-1.439, 5.904, 11.763], [1.19, 5.7, 11.925], [-2.659, 8.432, 11.851], [-4.45, 6.65, 12.642], [-0.144, 7.904, 12.78], [-4.358, 11.078, 12.754], [-0.318, 3.485, 12.811], [-2.731, 4.434, 13.516], [-1.734, 10.126, 13.475], [-6.911, 7.354, 13.534], [2.348, 7.205, 13.564], [1.875, 4.324, 14.372], [-2.314, 7.216, 14.379], [-4.324, 8.787, 14.38], [-0.216, 5.729, 14.442], [-3.781, 11.668, 15.251], [0.335, 8.742, 15.221], [-4.839, 5.794, 15.187], [-0.711, 2.816, 15.301], [-6.4, 7.995, 16.065], [-2.275, 5.025, 16.123], [-2.24, 9.456, 16.068], [1.893, 6.513, 16.085], [-4.846, 10.186, 16.929], [-0.709, 7.246, 16.927], [-3.83, 7.258, 16.921], [0.358, 4.318, 16.953], [-6.415, 5.778, 17.765], [-2.26, 2.832, 17.783], [-4.345, 4.312, 17.788], [-0.178, 1.355, 17.768], [-5.906, 8.709, 18.642], [-1.738, 5.769, 18.677], [-2.758, 8.72, 18.646], [1.387, 5.8, 18.666], [-4.31, 10.983, 19.446], [-0.13, 7.997, 19.496], [-4.344, 6.508, 19.47], [-0.205, 3.544, 19.469]]}}], "notes_on_the_results": {"notes": ["in cell 2 the two interfaces together are rich in the semiconductor's anions, as the search could choose among a face's endings and add atoms; a real contact with fewer to draw on could have another barrier", "the search could add or remove atoms at the chemical potentials given, as if from a reservoir, and the interface energy includes what that gained; had the two crystals been their only source, with pure elements left over or the alloy's proportions shifted, the same cells would give 1.73 J/m², or less if those elements reacted in turn"]}, "run_times": ["structure search with the learned potential PET-MAD, 2 runs (131 to 206 atoms): 478 to 652 s each on 16 vCPUs (Intel Xeon).", "r²SCAN relaxation in our DFT code (206 atoms): 339 s on 60 vCPUs (Intel Xeon).", "r²SCAN single point in our DFT code (206 atoms): 566 s on 60 vCPUs (AMD EPYC).", "r²SCAN relaxation in our DFT code (131 atoms): 175 s on 16 vCPUs (AMD EPYC).", "r²SCAN single point in our DFT code (131 atoms): 194 s on 16 vCPUs (AMD EPYC)."]}